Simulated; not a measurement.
{"material": "amorphous SiO₂/largely crystalline HfO₂ with an oxide layer of 50% B and 50% Ce", "family": "dipole layers between amorphous silica and largely crystalline hafnia", "design": {"dopant": "B", "codopant": "Ce", "share": 50}, "added_cations_1e14_per_cm2": {"B": 3.63, "Ce": 3.63}, "method": "Learned potentials made this structure. NEP89 quenched the two films, and PET-MAD relaxed them, and then, with every mass set to 25 u, melted the middle of the stack at 5000 K, held it at 3200 K for 4.5 ps, cooled it to 1400 K in 9 ps and then to 100 K, and relaxed it. r²SCAN at 500 eV (PAW, Γ point, dipole correction) then relaxed it for up to 12 steps, towards 0.12 eV/Å. Atoms tagged 0 stayed where the potentials put them, and those tagged 2 moved as one body. The undoped stacks' and crystalline oxides' values were calculated beforehand in the DFT code, with the same PAW files. A threshold shift is the vacuum step of a blank, which is the same stack with a layer of HfO₂, less this stack's.", "check_against_measurements": "This method missed its check: for six elements, differences between mean shifts were 0.32 V off, where 0.25 was allowed and predicting no change gives 0.44. That supports a large change's direction, and not its size. The other quantities are unchecked. No measured shift was compared for B. No measured shift was compared for Ce.", "limits": "There is no silicon channel, gate metal or fixed charge, and the layer was put at the interface by hand. The potentials have no explicit long-range electrostatics. PET-MAD's energies favour large dipoles more than r²SCAN's do, so it probably exaggerates differences between layers. The slab's free faces can set its gap. The melt's height is fixed by an assumed volume for each oxide, which the added thickness mostly repeats.", "note": "This is one small glass. Its step scatters from glass to glass by 0.6 to 1.2 V, depending on the layer, so only the mean of many is a prediction. A state's shares are as the DFT code divides it among the atoms, and another division would give other shares.", "zero_of_the_shifts": "The blank only adds HfO₂ to HfO₂, which should shift nothing, yet its vacuum step lies 0.26 ± 0.05 V from that of the stack with no layer, for an unknown cause. So the zero of these shifts is unsure by about that much, and those from the blank were mostly more negative than the measured ones.", "threshold_shift_of_all_cells_V": {"mean": -0.518, "standard_error": 0.064, "cells": 124, "mean_from_the_stack_with_no_layer": -0.257}, "r2SCAN": {"vacuum_step_hafnia_less_silica_eV": -1.346, "slab_gap_eV": 1.315, "highest_filled_state_shares": {"O": 0.95, "Si": 0.0, "Hf": 0.05, "Ce": 0.0, "B": 0.0}, "lowest_empty_state_shares": {"O": 0.04, "Si": 0.0, "Hf": 0.0, "Ce": 0.96, "B": 0.0}, "threshold_shift_V": -0.577, "largest_force_left_eV_per_angstrom": 0.103, "dopants": {"B": {"effective_coordination_number": 3.46, "oxygen_bond_angstrom": 1.425, "share_of_its_oxygens_on_Si": 0.17, "share_of_its_oxygens_on_Hf": 0.58}, "Ce": {"effective_coordination_number": 5.83, "oxygen_bond_angstrom": 2.296, "share_of_its_oxygens_on_Si": 0.24, "share_of_its_oxygens_on_Hf": 0.62}}, "Si_O_Si_bridges": 44, "oxygens_on_one_Si": 8, "O_O_bonds": 0}, "structure_from_the_learned_potentials": {"cell_angstrom": [10.5, 10.5, 29.0], "elements": "O O O O O Si O Si O O O O Si O Si O Si O Si O O O O Si O Si Si Si O Si O O O Si O Si Si O Si Si O O Si O O Si O Si O O O O O O O Si Si O O O O Si O O O O O O Si O O Si O O O O Hf O Hf Hf Hf Hf O O O O O O O Hf O O O O O O Hf O Hf Hf O O O O O O Hf O O O O Hf O Hf O O O Hf O Hf O O O O Hf O O O O O Hf Hf Hf O O Hf Hf O O Hf O Hf Hf Hf O O O O O O Ce B Ce O Ce Ce O B O B O O O O O B", "tags": "1110100010101001100111111110100100011111110100100011001110100000010000101121112222212122212111212212111121221121212122222211221222121111121121121111111111111111111111", "positions_angstrom": [[4.147, 1.791, 10.233], [2.266, 7.887, 9.985], [5.231, 6.23, 11.254], [7.817, 4.798, 7.966], [10.161, 1.486, 11.762], [1.522, 1.25, 6.215], [5.402, 3.393, 7.709], [4.64, 0.647, 6.346], [5.029, 9.333, 14.171], [2.52, 8.545, 5.395], [3.916, 4.654, 9.714], [1.077, 5.396, 6.696], [4.63, 0.426, 9.486], [9.558, 6.74, 7.927], [8.636, 4.002, 6.809], [9.681, 0.84, 9.287], [1.843, 8.599, 11.401], [3.071, 0.876, 6.101], [10.462, 2.067, 8.568], [3.177, 8.982, 12.262], [1.131, 7.644, 12.515], [7.447, 6.714, 9.623], [4.055, 1.234, 12.778], [9.187, 5.274, 11.644], [6.796, 0.236, 12.69], [10.277, 7.523, 13.424], [3.618, 8.703, 13.828], [1.106, 8.886, 6.112], [9.374, 6.698, 12.373], [4.436, 5.568, 5.714], [0.708, 10.421, 5.652], [0.523, 2.986, 9.787], [4.964, 9.688, 5.712], [10.241, 6.297, 6.507], [1.336, 2.779, 5.609], [6.971, 9.749, 11.437], [4.118, 5.077, 11.259], [8.543, 9.878, 11.0], [3.676, 2.336, 11.697], [9.902, 0.19, 10.781], [6.824, 8.136, 11.728], [9.557, 5.248, 10.066], [2.011, 4.146, 6.242], [9.77, 8.904, 14.046], [1.316, 8.785, 7.739], [4.153, 4.334, 8.193], [2.069, 2.72, 11.838], [5.995, 3.208, 6.184], [0.04, 7.7, 5.729], [4.352, 5.691, 7.334], [10.269, 4.118, 12.183], [2.754, 5.539, 11.97], [7.597, 3.036, 6.079], [9.241, 5.176, 5.84], [3.229, 10.096, 9.392], [0.513, 2.817, 11.391], [6.782, 6.63, 11.118], [9.753, 3.099, 7.55], [7.554, 5.28, 11.756], [5.626, 4.54, 5.32], [3.855, 8.33, 7.634], [4.02, 8.399, 6.004], [4.667, 7.1, 5.268], [5.421, 1.825, 5.58], [1.115, 1.322, 7.76], [5.87, 10.192, 10.263], [2.792, 3.655, 7.595], [5.012, 0.698, 7.93], [2.661, 8.774, 8.656], [3.067, 4.83, 5.2], [4.537, 3.686, 12.0], [8.626, 5.834, 8.895], [9.598, 1.96, 16.24], [5.743, 0.216, 20.17], [2.274, 1.912, 23.799], [2.661, 5.713, 15.903], [4.052, 9.556, 19.67], [3.963, 7.583, 16.574], [7.524, 8.31, 23.372], [2.272, 5.723, 22.277], [0.523, 8.311, 23.375], [0.524, 3.059, 23.374], [7.524, 6.836, 21.984], [9.282, 5.054, 19.974], [0.523, 9.561, 21.79], [4.035, 0.56, 18.291], [0.524, 1.588, 21.984], [5.775, 7.165, 23.798], [0.524, 4.311, 21.792], [9.164, 1.322, 18.125], [9.271, 9.604, 23.745], [2.388, 2.764, 16.726], [0.963, 0.2, 17.753], [0.723, 9.742, 11.002], [9.272, 1.912, 23.798], [0.208, 2.484, 18.852], [4.024, 8.309, 23.375], [7.522, 1.587, 21.984], [5.829, 1.626, 18.697], [5.773, 5.723, 22.276], [7.148, 0.373, 17.85], [2.264, 0.192, 20.123], [0.614, 3.446, 15.165], [5.719, 3.02, 20.148], [2.273, 7.163, 23.8], [2.521, 3.054, 19.72], [5.772, 0.474, 22.274], [9.273, 7.163, 23.8], [2.29, 5.528, 20.167], [9.243, 0.084, 19.845], [4.021, 4.309, 21.793], [7.594, 9.108, 18.731], [7.523, 9.56, 21.788], [4.391, 3.58, 15.898], [4.021, 9.559, 21.791], [4.072, 5.741, 18.285], [2.271, 9.604, 23.748], [2.273, 0.474, 22.275], [0.524, 6.838, 21.985], [9.273, 0.475, 22.273], [5.773, 1.914, 23.799], [5.773, 4.355, 23.75], [2.6, 8.214, 19.13], [5.029, 5.62, 15.718], [7.523, 3.059, 23.375], [4.024, 1.587, 21.985], [0.752, 5.413, 18.052], [4.023, 6.836, 21.988], [7.521, 4.31, 21.791], [2.27, 4.354, 23.751], [7.351, 4.331, 19.71], [9.274, 5.724, 22.275], [5.695, 6.764, 17.497], [3.916, 0.877, 15.489], [7.768, 2.647, 18.687], [2.25, 1.603, 18.395], [4.134, 4.332, 19.702], [9.273, 4.353, 23.748], [7.461, 7.803, 17.153], [5.449, 0.816, 14.052], [5.774, 9.605, 23.748], [0.708, 4.244, 19.698], [2.322, 6.708, 17.772], [4.023, 3.059, 23.376], [5.785, 5.566, 20.216], [2.465, 9.572, 14.734], [4.743, 3.186, 17.844], [2.85, 3.347, 14.523], [5.622, 8.329, 18.896], [9.207, 9.811, 17.317], [1.797, 5.233, 13.839], [9.953, 3.261, 15.93], [9.25, 6.258, 17.398], [0.169, 6.482, 14.61], [0.454, 9.152, 19.396], [0.153, 9.803, 15.835], [1.613, 1.221, 15.026], [2.749, 0.425, 15.064], [9.282, 4.364, 16.361], [3.846, 6.546, 15.561], [0.69, 7.934, 17.184], [7.173, 5.4, 17.985], [3.563, 7.101, 14.217], [5.804, 2.567, 15.056], [9.178, 7.858, 19.221], [1.829, 2.663, 15.386]]}, "structure_after_r2SCAN": {"cell_angstrom": [10.5, 10.5, 29.0], "elements": "O O O O O Si O Si O O O O Si O Si O Si O Si O O O O Si O Si Si Si O Si O O O Si O Si Si O Si Si O O Si O O Si O Si O O O O O O O Si Si O O O O Si O O O O O O Si O O Si O O O O Hf O Hf Hf Hf Hf O O O O O O O Hf O O O O O O Hf O Hf Hf O O O O O O Hf O O O O Hf O Hf O O O Hf O Hf O O O O Hf O O O O O Hf Hf Hf O O Hf Hf O O Hf O Hf Hf Hf O O O O O O Ce B Ce O Ce Ce O B O B O O O O O B", "tags": "1110100010101001100111111110100100011111110100100011001110100000010000101121112222212122212111212212111121221121212122222211221222121111121121121111111111111111111111", "positions_angstrom": [[4.167, 1.782, 10.226], [2.264, 7.851, 9.96], [5.249, 6.215, 11.261], [7.817, 4.798, 7.966], [10.18, 1.441, 11.756], [1.522, 1.25, 6.215], [5.402, 3.393, 7.709], [4.64, 0.647, 6.346], [5.11, 9.305, 14.055], [2.52, 8.545, 5.395], [3.92, 4.647, 9.711], [1.077, 5.396, 6.696], [4.637, 0.411, 9.48], [9.558, 6.74, 7.927], [8.636, 4.002, 6.809], [9.674, 0.842, 9.278], [1.855, 8.571, 11.369], [3.071, 0.876, 6.101], [10.462, 2.067, 8.568], [3.218, 8.956, 12.181], [1.175, 7.631, 12.527], [7.46, 6.709, 9.64], [4.11, 1.216, 12.762], [9.198, 5.235, 11.632], [6.871, 0.254, 12.627], [10.301, 7.492, 13.4], [3.7, 8.676, 13.728], [1.106, 8.886, 6.112], [9.434, 6.663, 12.335], [4.436, 5.568, 5.714], [0.708, 10.421, 5.652], [0.53, 2.972, 9.791], [4.964, 9.688, 5.712], [10.241, 6.297, 6.507], [1.336, 2.779, 5.609], [6.995, 9.728, 11.397], [4.136, 5.067, 11.242], [8.565, 9.826, 10.948], [3.698, 2.317, 11.691], [9.913, 0.16, 10.751], [6.838, 8.127, 11.735], [9.546, 5.209, 10.054], [2.011, 4.146, 6.242], [9.79, 8.878, 14.007], [1.316, 8.785, 7.739], [4.153, 4.334, 8.193], [2.085, 2.675, 11.828], [5.995, 3.208, 6.184], [0.04, 7.7, 5.729], [4.352, 5.691, 7.334], [10.271, 4.074, 12.169], [2.759, 5.529, 11.933], [7.597, 3.036, 6.079], [9.241, 5.176, 5.84], [3.229, 10.089, 9.402], [0.527, 2.778, 11.39], [6.8, 6.619, 11.132], [9.753, 3.099, 7.55], [7.568, 5.27, 11.78], [5.626, 4.54, 5.32], [3.855, 8.33, 7.634], [4.02, 8.399, 6.004], [4.667, 7.1, 5.268], [5.421, 1.825, 5.58], [1.115, 1.322, 7.76], [5.879, 10.165, 10.242], [2.792, 3.655, 7.595], [5.012, 0.698, 7.93], [2.661, 8.774, 8.656], [3.067, 4.83, 5.2], [4.546, 3.68, 11.985], [8.626, 5.834, 8.895], [9.735, 1.887, 16.088], [5.934, 0.139, 20.0], [2.444, 1.827, 23.638], [2.784, 5.666, 15.826], [4.228, 9.498, 19.523], [4.072, 7.548, 16.498], [7.694, 8.225, 23.211], [2.442, 5.638, 22.116], [0.694, 8.226, 23.213], [0.694, 2.974, 23.213], [7.694, 6.752, 21.823], [9.443, 5.004, 19.848], [0.693, 9.476, 21.628], [4.198, 0.501, 18.163], [0.694, 1.503, 21.823], [5.945, 7.08, 23.637], [0.694, 4.226, 21.63], [9.318, 1.281, 17.984], [9.442, 9.519, 23.584], [2.495, 2.741, 16.612], [1.094, 0.181, 17.631], [0.735, 9.712, 10.977], [9.443, 1.827, 23.637], [0.346, 2.44, 18.711], [4.194, 8.224, 23.214], [7.693, 1.502, 21.823], [5.996, 1.574, 18.557], [5.943, 5.638, 22.115], [7.309, 0.325, 17.679], [2.42, 0.135, 19.964], [0.729, 3.406, 15.039], [5.899, 2.959, 20.005], [2.443, 7.078, 23.639], [2.656, 3.005, 19.594], [5.942, 0.389, 22.112], [9.443, 7.078, 23.638], [2.447, 5.494, 19.948], [9.383, 0.021, 19.693], [4.191, 4.224, 21.632], [7.747, 9.068, 18.57], [7.693, 9.475, 21.627], [4.482, 3.604, 15.817], [4.192, 9.474, 21.63], [4.246, 5.635, 18.116], [2.441, 9.52, 23.587], [2.443, 0.389, 22.114], [0.694, 6.752, 21.824], [9.444, 0.39, 22.112], [5.943, 1.829, 23.638], [5.943, 4.27, 23.589], [2.744, 8.162, 19.052], [5.146, 5.624, 15.565], [7.693, 2.974, 23.213], [4.194, 1.502, 21.824], [0.848, 5.391, 17.899], [4.193, 6.751, 21.827], [7.691, 4.225, 21.63], [2.44, 4.269, 23.59], [7.531, 4.292, 19.546], [9.444, 5.639, 22.114], [5.851, 6.725, 17.368], [4.025, 0.808, 15.446], [7.925, 2.602, 18.531], [2.423, 1.552, 18.277], [4.304, 4.241, 19.551], [9.443, 4.268, 23.586], [7.588, 7.772, 16.966], [5.543, 0.806, 14.0], [5.944, 9.52, 23.586], [0.842, 4.196, 19.54], [2.483, 6.623, 17.755], [4.194, 2.974, 23.214], [5.946, 5.505, 20.039], [2.556, 9.547, 14.639], [4.843, 3.099, 17.736], [2.967, 3.334, 14.417], [5.774, 8.276, 18.749], [9.358, 9.748, 17.186], [1.861, 5.233, 13.822], [10.068, 3.2, 15.8], [9.407, 6.266, 17.18], [0.172, 6.471, 14.615], [0.617, 9.115, 19.261], [0.31, 9.774, 15.716], [1.744, 1.202, 14.906], [2.864, 0.394, 14.974], [9.387, 4.285, 16.239], [3.955, 6.533, 15.472], [0.884, 7.925, 17.094], [7.356, 5.38, 17.825], [3.621, 7.084, 14.137], [5.872, 2.577, 14.974], [9.321, 7.799, 19.016], [1.956, 2.639, 15.267]]}, "run_times": ["melt and quench of 2 cells with the learned potential PET-MAD, 64 runs (166 atoms): 3,548 to 6,232 s each on 4 vCPUs (AMD EPYC, Intel Xeon).", "r²SCAN relaxation, 127 runs (166 atoms): 503 to 9,206 s each on 16 vCPUs (AMD EPYC, Intel Xeon).", "HSE06 single point, 4 runs (166 atoms): 653 to 1,732 s each on 16 vCPUs (AMD EPYC, Intel Xeon)."]}